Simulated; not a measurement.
{"formula": "Ti5In2Si2", "space_group": "Cmce", "property": "orbital make-up of the electronic states", "method": {"name": "r²SCAN, with Löwdin's projections of the states", "program": "our DFT code", "known_error": "In our tests on 61 crystals, our DFT code and VASP agreed within 0.05 eV on a centre and 1 point on a share nine times in ten, but another choice of orbitals often changes a share by 10 to 60% of itself, and typically moves a centre by 0.1 eV, or by 0.3 for an early metal's d and 0.7 for a metal's p."}, "notes": ["Our DFT code projects the states on free atoms' orbitals, made orthogonal by Löwdin's method, and our own script averages over energy, so counts and shares are approximate.", "A shell's centre is the mean energy of the middle 80% of its filled states, over all its element's atoms, and its marks are the means around their 10% and 90% points. Its count includes its share of the bonds, so a formally empty shell has one too.", "Energies are from the Fermi level, and states are counted down to −17 eV. A shell may have gaps between its marks, so its centre is a mean and needn't be a level. Weight in a distant band can pull a mark far out, and the centre too.", "Densities of states are of both spins, and are converged to about 5%, except beside narrow peaks and in dips. Those at the Fermi level are averaged over about 0.1 eV, so beside a steep edge they take in its tail.", "The rest of the states lies in shells that aren't named, such as most elements' outer s, or in no orbital, as between the atoms. Most metals' empty p shells aren't projected on, so their neighbours' counts and shares take in part of that weight.", "These states are calculated without spin–orbit coupling, which would split In 5p."], "structure": {"cell": {"a": 13.874, "b": 6.772, "c": 6.698}, "sites": [["Ti", "4a", 0, 0, 0], ["Ti", "16g", 0.1158, 0.1779, 0.323], ["In", "8d", 0.2215, 0, 0], ["Si", "8f", 0, 0.1245, 0.6253]], "relaxed_in": "r²SCAN", "starting_structure": "a calculated one from the Alexandria database"}, "values": {"filled_shells": {"Ti 3d": {"electrons_per_atom": 3.0, "centre_eV": -1.52, "lower_mark_eV": -4.6, "upper_mark_eV": -0.3}, "In 5s": {"electrons_per_atom": 1.2, "centre_eV": -5.85, "lower_mark_eV": -7.7, "upper_mark_eV": -3.2}, "In 5p": {"electrons_per_atom": 2.4, "centre_eV": -2.36, "lower_mark_eV": -5.9, "upper_mark_eV": -0.7}, "Si 3p": {"electrons_per_atom": 3.1, "centre_eV": -3.38, "lower_mark_eV": -6.3, "upper_mark_eV": -1.7}}, "states_at_the_fermi_level_per_eV_per_atom": 0.75, "mean_states_per_eV_per_atom_in_ranges_from_the_fermi_level": {"−1.5 to 0 eV": 0.81, "−0.3 to 0 eV": 0.69, "0 to 0.3 eV": 1.06, "0 to 1.5 eV": 0.82}, "shares_at_the_fermi_level_percent": {"Ti 3d": 85, "In 5p": 7, "Si 3p": 2, "In 5s": 1, "the rest": 5}, "states_at_the_fermi_level_per_eV_per_atom_of_its_element": {"Ti 3d": 1.15, "In 5s": 0.038, "In 5p": 0.24, "Si 3p": 0.054}}, "ground_state": {"method": "r²SCAN", "program": "our DFT code", "energy_above_hull_meV_per_atom": 96, "magnetic_order": "none"}, "notes_on_the_results": {"notes": ["Within 1.5 eV of the Fermi level the density of states, per eV and atom and averaged over about 0.1 eV, is highest (1.13) at +0.20 eV. It stays above half of that from −0.93 to +0.72 eV. Within 1.5 eV of the Fermi level it is lowest (0.39) at +0.80 eV."]}, "run_times": {"this_property": ["Our DFT code, r²SCAN single point with density of states (18 atoms, 6×6×6 k-mesh, 1,210-point k-mesh for the density of states): 41 s on 16 vCPUs (AMD EPYC)."]}}